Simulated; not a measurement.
{"material": "amorphous SiO₂/largely crystalline HfO₂ with an oxide layer of 50% Be and 50% Sn", "family": "dipole layers between amorphous silica and largely crystalline hafnia", "design": {"dopant": "Sn", "codopant": "Be", "share": 50}, "added_cations_1e14_per_cm2": {"Be": 3.63, "Sn": 3.63}, "method": "Learned potentials made this structure. NEP89 quenched the two films, and PET-MAD relaxed them, and then, with every mass set to 25 u, melted the middle of the stack at 5000 K, held it at 3200 K for 4.5 ps, cooled it to 1400 K in 9 ps and then to 100 K, and relaxed it. r²SCAN at 500 eV (PAW, Γ point, dipole correction) then relaxed it for up to 12 steps, towards 0.12 eV/Å. Atoms tagged 0 stayed where the potentials put them, and those tagged 2 moved as one body. The undoped stacks' and crystalline oxides' values were calculated beforehand in the DFT code, with the same PAW files. A threshold shift is the vacuum step of a blank, which is the same stack with a layer of HfO₂, less this stack's.", "check_against_measurements": "This method missed its check: for six elements, differences between mean shifts were 0.32 V off, where 0.25 was allowed and predicting no change gives 0.44. That supports a large change's direction, and not its size. The other quantities are unchecked. No measured shift was compared for Be. No measured shift was compared for Sn.", "limits": "There is no silicon channel, gate metal or fixed charge, and the layer was put at the interface by hand. The potentials have no explicit long-range electrostatics. PET-MAD's energies favour large dipoles more than r²SCAN's do, so it probably exaggerates differences between layers. The slab's free faces can set its gap. The melt's height is fixed by an assumed volume for each oxide, which the added thickness mostly repeats.", "note": "This is one small glass. Its step scatters from glass to glass by 0.6 to 1.2 V, depending on the layer, so only the mean of many is a prediction. A state's shares are as the DFT code divides it among the atoms, and another division would give other shares.", "zero_of_the_shifts": "The blank only adds HfO₂ to HfO₂, which should shift nothing, yet its vacuum step lies 0.26 ± 0.05 V from that of the stack with no layer, for an unknown cause. So the zero of these shifts is unsure by about that much, and those from the blank were mostly more negative than the measured ones.", "threshold_shift_of_all_cells_V": {"mean": -0.002, "standard_error": 0.074, "cells": 120, "mean_from_the_stack_with_no_layer": 0.257}, "r2SCAN": {"vacuum_step_hafnia_less_silica_eV": -1.134, "slab_gap_eV": 3.212, "highest_filled_state_shares": {"O": 0.93, "Si": 0.0, "Hf": 0.02, "Sn": 0.01, "Be": 0.04}, "lowest_empty_state_shares": {"O": 0.59, "Si": 0.03, "Hf": 0.05, "Sn": 0.31, "Be": 0.02}, "threshold_shift_V": -0.489, "largest_force_left_eV_per_angstrom": 0.036, "dopants": {"Be": {"effective_coordination_number": 3.51, "oxygen_bond_angstrom": 1.606, "share_of_its_oxygens_on_Si": 0.33, "share_of_its_oxygens_on_Hf": 0.58}, "Sn": {"effective_coordination_number": 4.49, "oxygen_bond_angstrom": 1.998, "share_of_its_oxygens_on_Si": 0.33, "share_of_its_oxygens_on_Hf": 0.61}}, "Si_O_Si_bridges": 43, "oxygens_on_one_Si": 11, "O_O_bonds": 0}, "structure_from_the_learned_potentials": {"cell_angstrom": [10.5, 10.5, 28.0], "elements": "O Si O Si O O O Si Si Si Si O O O O O O O Si O O O O O O O O Si Si O O O Si Si Si Si O O O O O Si O Si Si O O Si O O O Si Si Si O O Si O O O O O O O O O O Si Si O O Si O O O O Hf O Hf O Hf O O O O O O O Hf O O O O Hf O Hf Hf Hf Hf Hf O O O O O O O O Hf Hf O O O O O O O O Hf Hf O O Hf O Hf O O Hf O Hf O Hf O O Hf O Hf O Hf Hf O Hf O O Sn O O O Sn O Be O O O O Sn Be Be O O Be Sn O O", "tags": "11100011011101111000110011011101001011001111000111100000000100000100000112211211111112122112122122112222121111211122211212222222211211212212112211111111111111111111", "positions_angstrom": [[8.435, 4.2, 11.42], [4.632, 5.237, 12.53], [6.796, 2.763, 9.687], [8.991, 2.382, 6.154], [5.299, 9.043, 7.053], [9.316, 6.219, 5.068], [1.336, 2.767, 16.334], [8.113, 0.026, 11.4], [4.609, 7.704, 7.636], [2.009, 5.039, 10.961], [7.01, 4.101, 10.569], [1.953, 10.127, 10.117], [9.418, 9.768, 7.415], [1.846, 2.87, 14.029], [7.086, 5.402, 9.594], [2.984, 9.038, 12.464], [4.276, 5.28, 9.298], [3.86, 3.095, 7.941], [1.38, 1.75, 6.513], [6.755, 5.609, 5.06], [3.187, 4.424, 11.984], [4.518, 7.848, 9.25], [10.026, 8.776, 5.067], [5.055, 3.831, 5.802], [5.038, 4.267, 13.834], [8.461, 0.882, 10.027], [8.08, 2.36, 7.508], [4.1, 6.629, 10.188], [7.954, 2.224, 14.839], [9.46, 6.731, 11.701], [10.437, 7.407, 7.266], [8.96, 0.315, 12.755], [5.292, 5.45, 5.734], [2.692, 6.386, 6.085], [2.652, 0.87, 9.287], [8.342, 5.941, 8.694], [5.03, 6.446, 11.472], [9.682, 5.446, 9.478], [0.071, 2.704, 6.426], [8.96, 0.892, 5.449], [1.954, 4.243, 9.561], [1.76, 9.809, 11.712], [2.519, 6.566, 10.694], [9.806, 8.214, 11.147], [9.948, 10.167, 5.917], [8.339, 5.241, 7.253], [8.464, 3.611, 5.235], [7.522, 1.556, 8.845], [6.527, 0.107, 11.747], [0.445, 8.891, 12.067], [5.805, 4.098, 11.689], [4.161, 2.634, 6.419], [5.199, 0.071, 7.568], [8.218, 5.172, 5.634], [0.951, 0.298, 5.915], [2.693, 2.35, 5.747], [10.4, 7.28, 5.635], [2.547, 5.174, 7.178], [3.906, 0.121, 8.546], [10.407, 8.374, 9.646], [8.208, 7.57, 8.534], [5.4, 6.366, 7.101], [3.919, 6.022, 5.051], [6.625, 0.3, 8.276], [1.715, 1.569, 8.076], [3.091, 1.95, 10.438], [4.995, 1.237, 6.442], [9.597, 8.398, 8.265], [3.162, 4.442, 8.506], [3.12, 7.67, 6.979], [1.366, 6.71, 5.233], [9.633, 5.245, 11.092], [4.297, 7.258, 16.251], [1.841, 9.778, 22.945], [1.842, 6.28, 22.949], [0.586, 4.762, 11.655], [6.63, 3.109, 17.724], [1.839, 2.778, 22.946], [6.716, 10.336, 17.863], [7.91, 4.345, 18.438], [3.806, 1.006, 18.744], [7.885, 1.535, 18.086], [8.557, 6.947, 17.72], [0.113, 2.762, 18.964], [6.313, 8.549, 17.092], [4.246, 4.53, 20.936], [5.348, 6.293, 19.257], [9.495, 4.536, 20.935], [2.992, 8.029, 22.521], [5.389, 9.84, 19.249], [1.062, 0.274, 15.045], [9.499, 8.028, 20.936], [6.699, 6.134, 15.17], [2.988, 1.029, 22.518], [6.767, 1.031, 21.132], [1.445, 9.799, 16.843], [0.406, 9.778, 21.416], [5.656, 6.28, 21.42], [4.542, 7.869, 18.211], [9.694, 8.084, 18.865], [9.492, 1.035, 20.933], [1.521, 4.53, 21.131], [9.532, 9.782, 22.884], [9.53, 2.783, 22.885], [0.205, 5.194, 16.928], [9.534, 6.28, 22.891], [2.882, 2.992, 18.639], [9.563, 2.02, 14.809], [9.581, 10.393, 14.626], [9.795, 4.662, 18.586], [6.771, 4.532, 21.13], [3.28, 9.463, 17.884], [1.86, 0.93, 18.002], [5.066, 4.383, 17.16], [4.242, 1.03, 20.935], [7.093, 6.28, 22.949], [4.283, 9.781, 22.893], [5.035, 9.562, 14.491], [3.591, 8.274, 14.181], [8.238, 1.031, 22.517], [0.665, 8.031, 17.457], [4.283, 6.278, 22.889], [8.242, 8.029, 22.52], [1.526, 8.03, 21.13], [2.988, 4.528, 22.52], [7.09, 2.782, 22.947], [6.773, 8.029, 21.131], [5.652, 2.781, 21.419], [7.092, 9.779, 22.946], [9.693, 0.832, 18.712], [8.853, 8.581, 14.953], [5.654, 9.779, 21.42], [4.648, 1.864, 13.067], [9.937, 10.483, 16.894], [0.403, 2.78, 21.416], [8.299, 9.661, 18.909], [8.24, 4.531, 22.519], [1.517, 1.029, 21.129], [4.853, 5.477, 15.49], [0.405, 6.281, 21.42], [5.371, 2.897, 19.348], [4.028, 4.632, 18.9], [4.248, 8.036, 20.938], [4.28, 2.78, 22.888], [6.02, 0.464, 13.589], [2.964, 6.314, 18.284], [0.095, 6.306, 19.396], [4.084, 6.412, 13.661], [1.698, 6.463, 16.688], [1.509, 0.727, 12.43], [1.571, 2.493, 17.848], [7.073, 2.357, 13.451], [2.724, 5.061, 15.634], [0.339, 9.774, 19.343], [8.394, 8.964, 11.097], [2.784, 2.204, 12.414], [5.746, 3.102, 13.03], [0.894, 1.939, 15.064], [7.338, 3.259, 15.853], [5.254, 1.231, 17.37], [2.03, 3.713, 15.356], [7.704, 7.477, 16.071], [7.477, 0.6, 15.16], [2.014, 8.172, 15.406]]}, "structure_after_r2SCAN": {"cell_angstrom": [10.5, 10.5, 28.0], "elements": "O Si O Si O O O Si Si Si Si O O O O O O O Si O O O O O O O O Si Si O O O Si Si Si Si O O O O O Si O Si Si O O Si O O O Si Si Si O O Si O O O O O O O O O O Si Si O O Si O O O O Hf O Hf O Hf O O O O O O O Hf O O O O Hf O Hf Hf Hf Hf Hf O O O O O O O O Hf Hf O O O O O O O O Hf Hf O O Hf O Hf O O Hf O Hf O Hf O O Hf O Hf O Hf Hf O Hf O O Sn O O O Sn O Be O O O O Sn Be Be O O Be Sn O O", "tags": "11100011011101111000110011011101001011001111000111100000000100000100000112211211111112122112122122112222121111211122211212222222211211212212112211111111111111111111", "positions_angstrom": [[8.418, 4.251, 11.425], [4.596, 5.367, 12.486], [6.807, 2.769, 9.701], [8.991, 2.382, 6.154], [5.299, 9.043, 7.053], [9.316, 6.219, 5.068], [1.211, 3.104, 16.236], [8.096, 0.098, 11.387], [4.609, 7.704, 7.636], [1.988, 5.109, 10.933], [6.998, 4.125, 10.564], [1.903, 10.189, 10.096], [9.418, 9.768, 7.415], [1.829, 3.084, 13.955], [7.075, 5.406, 9.568], [2.969, 9.231, 12.438], [4.258, 5.318, 9.281], [3.86, 3.095, 7.941], [1.38, 1.75, 6.513], [6.755, 5.609, 5.06], [3.177, 4.52, 11.947], [4.519, 7.89, 9.234], [10.026, 8.776, 5.067], [5.055, 3.831, 5.802], [5.03, 4.455, 13.805], [8.484, 0.896, 9.994], [8.08, 2.36, 7.508], [4.083, 6.677, 10.157], [7.926, 2.469, 14.78], [9.45, 6.79, 11.711], [10.437, 7.407, 7.266], [8.902, 0.452, 12.745], [5.292, 5.45, 5.734], [2.692, 6.386, 6.085], [2.661, 0.896, 9.281], [8.342, 5.941, 8.694], [5.045, 6.53, 11.416], [9.679, 5.477, 9.489], [0.071, 2.704, 6.426], [8.96, 0.892, 5.449], [1.946, 4.268, 9.559], [1.712, 9.935, 11.696], [2.5, 6.632, 10.651], [9.786, 8.28, 11.164], [9.948, 10.167, 5.917], [8.339, 5.241, 7.253], [8.464, 3.611, 5.235], [7.518, 1.564, 8.841], [6.507, 0.221, 11.7], [0.422, 8.987, 12.066], [5.766, 4.173, 11.643], [4.161, 2.634, 6.419], [5.199, 0.071, 7.568], [8.218, 5.172, 5.634], [0.951, 0.298, 5.915], [2.693, 2.35, 5.747], [10.4, 7.28, 5.635], [2.547, 5.174, 7.178], [3.906, 0.121, 8.546], [10.381, 8.402, 9.657], [8.208, 7.57, 8.534], [5.4, 6.366, 7.101], [3.919, 6.022, 5.051], [6.625, 0.3, 8.276], [1.715, 1.569, 8.076], [3.118, 1.981, 10.422], [4.995, 1.237, 6.442], [9.597, 8.398, 8.265], [3.162, 4.442, 8.506], [3.12, 7.67, 6.979], [1.366, 6.71, 5.233], [9.616, 5.299, 11.106], [4.288, 7.558, 16.099], [1.76, 10.199, 22.819], [1.762, 6.702, 22.823], [0.578, 4.829, 11.646], [6.56, 3.462, 17.599], [1.759, 3.199, 22.82], [6.66, 10.705, 17.676], [7.8, 4.693, 18.356], [3.803, 1.48, 18.629], [7.794, 1.901, 18.015], [8.501, 7.206, 17.675], [0.025, 3.179, 18.826], [6.269, 8.851, 17.01], [4.166, 4.952, 20.81], [5.271, 6.696, 19.137], [9.415, 4.957, 20.808], [2.911, 8.45, 22.395], [5.345, 10.286, 19.105], [1.051, 0.569, 15.007], [9.419, 8.449, 20.81], [6.652, 6.387, 15.076], [2.908, 1.45, 22.392], [6.686, 1.452, 21.006], [1.421, 10.165, 16.826], [0.325, 10.2, 21.29], [5.576, 6.701, 21.294], [4.489, 8.246, 18.069], [9.612, 8.477, 18.744], [9.412, 1.456, 20.807], [1.44, 4.952, 21.005], [9.452, 10.204, 22.758], [9.45, 3.204, 22.759], [0.098, 5.563, 16.789], [9.453, 6.701, 22.765], [2.785, 3.439, 18.504], [9.528, 2.274, 14.691], [9.567, 10.638, 14.629], [9.678, 5.098, 18.468], [6.69, 4.953, 21.004], [3.259, 9.824, 17.72], [1.851, 1.328, 17.933], [5.007, 4.737, 17.078], [4.162, 1.451, 20.809], [7.013, 6.701, 22.822], [4.203, 10.202, 22.767], [5.06, 9.752, 14.422], [3.592, 8.469, 14.15], [8.157, 1.452, 22.391], [0.573, 8.398, 17.335], [4.203, 6.699, 22.763], [8.162, 8.45, 22.394], [1.445, 8.451, 21.004], [2.908, 4.949, 22.394], [7.009, 3.203, 22.821], [6.693, 8.45, 21.005], [5.572, 3.202, 21.293], [7.011, 10.2, 22.82], [9.605, 1.245, 18.608], [8.803, 8.848, 14.985], [5.573, 10.2, 21.294], [4.611, 2.017, 13.059], [9.883, 10.885, 16.808], [0.323, 3.202, 21.29], [8.224, 10.029, 18.749], [8.16, 4.952, 22.393], [1.437, 1.451, 21.003], [4.789, 5.746, 15.392], [0.325, 6.702, 21.294], [5.254, 3.241, 19.216], [3.943, 5.043, 18.784], [4.168, 8.457, 20.812], [4.199, 3.201, 22.762], [6.033, 0.65, 13.533], [2.893, 6.709, 18.13], [0.046, 6.71, 19.275], [4.015, 6.602, 13.553], [1.598, 6.806, 16.558], [1.425, 0.873, 12.374], [1.481, 2.876, 17.752], [7.027, 2.522, 13.398], [2.64, 5.358, 15.545], [0.273, 10.171, 19.2], [8.372, 9.024, 11.144], [2.755, 2.307, 12.38], [5.69, 3.257, 13.003], [0.835, 2.223, 14.988], [7.327, 3.558, 15.746], [5.201, 1.628, 17.194], [1.948, 4.009, 15.257], [7.621, 7.716, 16.026], [7.443, 0.858, 15.189], [1.968, 8.456, 15.314]]}, "run_times": ["melt and quench of 2 cells with the learned potential PET-MAD, 64 runs (164 atoms): 2,167 to 7,486 s each on 4 vCPUs (AMD EPYC, Intel Xeon).", "r²SCAN relaxation, 128 runs (164 atoms): 135 to 988 s each on 16 vCPUs (AMD EPYC, Intel Xeon).", "HSE06 single point, 4 runs (164 atoms): 730 to 1,393 s each on 16 vCPUs (AMD EPYC, Intel Xeon)."]}